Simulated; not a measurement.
{"formula": "Ti9In2Ga", "space_group": "P4/mmm", "property": "relaxed structure and formation energy", "method": {"name": "r²SCAN", "program": "dft", "known_error": "On alloys and other crystals with few anions or none in our tests, it missed measured formation enthalpies by 0.05 eV per atom and volumes by 1.5% on average. Its competing phases and elements may have used any of our builds. Put on one zero, their energies agreed within 0.13 meV per atom in nine of ten, but about one magnetic run in fifty ended in another state."}, "notes": ["A learned potential took the relaxation's first steps, and DFT finished it. No distortion of lower symmetry was looked for, except any that an order of spins or orbitals brings, so the crystal may be unstable against one.", "The hull is built from a list of measured and predicted phases of these elements, in the same method. Most of those were relaxed by a learned potential and then loosely by DFT, which in a few left the potential's cell as it was.", "In our tests the cohesive energies of 22 transition metals missed by 0.4 eV per atom on average, and a compound carries its elements' errors in proportion.", "The states at the Fermi level are averaged over about 0.1 eV.", "A label such as Ti1 counts that element's sites, in the structure's order.", "The formation energy is relative to ω-Ti (lower in r²SCAN than its usual form), tetragonal In and α-Ga.", "Our list of phases has no other structure of this formula, so none was compared.", "r²SCAN can give a metal moments that are too large, or that the real one lacks, and can choose the wrong order."], "values": {"formation_energy_eV_per_atom": -0.231, "energy_above_hull_meV_per_atom": 15, "cohesive_energy_eV_per_atom": 4.38, "band_gap_eV": 0.0, "states_at_fermi_level_per_eV_per_atom": 0.62, "unenhanced_sommerfeld_coefficient_mJ_per_K2_per_mol_of_atoms": 1.47, "density_g_per_cm3": 5.59, "volume_Å3_per_atom": 18.06, "magnetic_order": "ferromagnetic", "kind_of_order_is_decided_in_this_method": true, "net_moment_μB_per_formula_unit": 13.42, "dimensions_of_bonding": 3, "is_polar": false, "nearest_neighbours_Å": {"Ti–Ga": 2.86, "Ti–Ti": 2.86, "Ti–In": 2.95}, "neighbours": {"Ti1": "8 Ti at 2.86 Å and 4 Ga at 2.95 Å [cuboctahedron]", "Ti2": "8 Ti (4 at 2.95 and 4 at 3.00 Å) and 4 In at 2.98 Å [cuboctahedron]", "Ti3": "4 In at 2.95 Å and 8 Ti (4 at 2.97 and 4 at 3.00 Å) [cuboctahedron]", "Ti4": "8 Ti (2 at 2.86, 4 at 2.95 and 2 at 2.97 Å), 2 Ga at 2.86 Å and 2 In at 2.99 Å [cuboctahedron]", "In": "12 Ti (4 at 2.95, 4 at 2.98 and 4 at 2.99 Å) [cuboctahedron]", "Ga": "12 Ti (8 at 2.86 and 4 at 2.95 Å) [cuboctahedron]"}, "lowest_mixture_of_other_formulas": [{"formula": "Ti3In", "space_group": "I4/mmm", "share_of_atoms": 0.667, "formation_energy_eV_per_atom": -0.197, "structure_is_from": "the Materials Project"}, {"formula": "Ti3Ga", "space_group": "P6_3/mmc", "share_of_atoms": 0.333, "formation_energy_eV_per_atom": -0.346, "structure_is_from": "the Materials Project"}], "energy_above_that_mixture_meV_per_atom": 15}, "structure": {"cell": {"a": 4.171, "c": 12.457}, "sites": [["Ti", "1a", 0, 0, 0], ["Ti", "2e", 0, 0.5, 0.5], ["Ti", "2g", 0, 0, 0.3267], ["Ti", "4i", 0, 0.5, 0.1573], ["In", "2h", 0.5, 0.5, 0.3291], ["Ga", "1c", 0.5, 0.5, 0]], "relaxed_in": "r²SCAN", "before_relaxation": {"source": "a calculated one from the Alexandria database", "space_group": "P4/mmm", "cell": {"a": 4.119, "c": 12.331}, "sites": [["Ti", "1a", 0, 0, 0], ["Ti", "2e", 0, 0.5, 0.5], ["Ti", "2g", 0, 0, 0.3292], ["Ti", "4i", 0, 0.5, 0.1577], ["In", "2h", 0.5, 0.5, 0.3295], ["Ga", "1c", 0.5, 0.5, 0]]}}, "run_times": {"relaxation_and_ground_state": ["The learned potential PET-MAD, first guess at the structure, which DFT may not use (12 atoms): 16 s on 4 vCPUs (AMD EPYC).", "r²SCAN single point, 13 runs (12 atoms): from 12 s (196 k-points, light settings) to 51 s (196 k-points, spin-polarised, light settings) on 4 vCPUs (AMD EPYC), summing to 6.3 min.", "r²SCAN single point, 20 runs (spin-polarised): from 13 s (12 atoms, 196 k-points, light settings) to 98 s (24 atoms, 200 k-points) on 16 vCPUs (AMD EPYC), summing to 10 min.", "r²SCAN relaxation, 11 runs (spin-polarised): from 15 s (12 atoms, 243 k-points, 5 steps) to 2.0 min (24 atoms, 135 k-points, 6 steps) on 16 vCPUs (AMD EPYC), summing to 12 min.", "r²SCAN single point with band energies (12 atoms, 400 k-points, bands at 121 k-points, spin-polarised): 26 s on 16 vCPUs (AMD EPYC).", "Together these used 6.3 vCPU-hours."]}}